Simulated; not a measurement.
{"title": "AsHC(CH₃)₃* → AsH* + H* + CH₂C(CH₃)₂(g), at a threefold atom at the trench's edge and the dimer atom that it bears (Ga–AsHC(CH₃)₃ and As–H) on GaAs(001)-β2(2×4)", "sort": "β-hydride elimination", "process": "epitaxy on GaAs from the vapour, or its doping, pretreatment or contamination", "equation": "AsHC(CH₃)₃* → AsH* + H* + CH₂C(CH₃)₂(g)", "surface": "GaAs(001)-β2(2×4): two As dimers on top and one in a trench. It is clean but for the reacting site. The site is a threefold atom at the trench's edge and the dimer atom that it bears (Ga and As), of which the first bears AsHC(CH₃)₃ and the second H. In the equation, * marks a group on the surface.", "series": [{"series": "β-hydride elimination, as the reaction changes (crystal: GaAs; face: (001)-β2(2×4); cover of the other sites: none; site: a threefold atom at the trench's edge and the dimer atom that it bears; other atom's group: H)", "what_changes": "the reaction", "here": "AsHC(CH₃)₃* → AsH* + H* + CH₂C(CH₃)₂(g), at a threefold atom at the trench's edge and the dimer atom that it bears (Ga–AsHC(CH₃)₃ and As–H)"}], "method": {"slab": "The slab has 7 atomic layers, and was built at the bulk's r²SCAN+rVV10 lattice constants. Its lowest two layers are held, as is the underside's ending of H on three dangling bonds in four. The top's reconstruction and cover were chosen, and weren't tested against others. For this record DFT relaxed all but the 56 held atoms of the slab's 140 (Ga₄₄As₅₇C₄H₃₅), in a periodic cell of 15.97 by 15.97 Å at 90° (2.55 nm²) that is 25 Å high.", "dft": "Plane-wave PAW DFT in our DFT code, with a cutoff of 510 eV (around which the plane waves fade out), the single k-point (0.25, 0.25), Gaussian smearing of 0.02 eV and a dipole correction. Each gas is one molecule in a box, at the same cutoff. Structures were converged on r²SCAN+rVV10's own forces, to 0.03 eV/Å unless a doubt says otherwise, by our optimiser, in which a learned potential only chooses the next point. Each energy is then a single point with a search for lower electronic states, magnetic ones included. The values in HSE06-D3(BJ), rev-vdW-DF2, RPBE and ωB97M-V are such single points on r²SCAN+rVV10's structures, and not those methods' own minima or saddles. RPBE has no dispersion term, so can put a state that dispersion binds, as it does a large adsorbed molecule, far too high.", "search": "Paths were searched with the potential PET-MAD (PET-MAD-S 1.6, learned from r²SCAN without spin), with D3(BJ) added. From 9 choices of reacting atoms it relaxed 107 poses with the bonds half made, tried to climb from 18 of them to saddles, and drove the bonds from 10 other starts, and found 4 paths, repeats included. The choices were of these sorts: the group's β H atom goes to a surface As atom that is two bonds from its site; the group's β H atom goes to a surface Ga atom that is two bonds from its site. 3 of the lowest paths were then tried in DFT. The record gives one that runs downhill from the gas if there is one, and otherwise the lowest, preferring those without side reactions. Each saddle has a negative curvature in DFT, and was followed down on both sides. A lower path, or another reaction altogether, may exist.", "zero_point_terms": "They are harmonic, from the vibrations of 20 atoms at and around the reacting bonds, with all the others held. Each is for r²SCAN+rVV10's own states, and needn't suit a method whose value is between others. ", "warnings": "The optimiser's points go through the program's interface for dynamics, which can warn of a trajectory's energy whenever the search jumps to an unrelated structure. A real change of electronic state at a given structure shows against its single point, and is then listed as a doubt."}, "known_errors": ["Too few measurements were found to check this sort of step. Against 2 barriers to ethylene's leaving from ethyl groups on Si(001), with and without Ge, with zero-point terms added and the lowest of our mechanisms for each, r²SCAN+rVV10 was off by 0.06 eV on average (3% of their mean size), and too high in 1. On the same structures the error was 0.17 eV (9%) in HSE06-D3(BJ), 0.16 eV (8%) in rev-vdW-DF2, 0.59 eV (31%) in RPBE. Both references rest on desorption peaks with an assumed prefactor, and are uncertain by about 15%.", "In 94 random steps of this kind, a second search with two to four times the tries found a path more than 0.1 eV lower, or one with no barrier, in 6, where barriers averaged 1.0 eV. Six slower ones hadn't ended, and neither search can find a mechanism that wasn't among its routes.", "On our structures, mostly of non-metals, VASP's single points repeated 133 of r²SCAN+rVV10's barriers to 0.008 eV on average (1% of their mean size), and 159 reaction energies to 0.012 eV (1%). A finer k-mesh moved such values by under 0.01 eV on average (under 1%), and by 0.17 eV at most.", "Energies are electronic ones, extrapolated to no smearing, with no zero-point, thermal or entropy terms and no spin–orbit coupling. They hold for this slab and coverage, and the slab's size wasn't varied for this case."], "doubts": ["Some of these results are doubtful; see the notes after them."], "reacting_bonds": {"site_and_mechanism": "the group's β H atom goes to a surface Ga atom that is two bonds from its site", "bonds_to_form": ["H134–Ga11"], "bonds_to_break": ["C132–H134", "As126–C127"], "bonds_free_to_break_or_stay": ["As126–C132"]}, "outcome": "Two saddles were found on the path.", "values": [{"quantity": "barrier", "definition": "The energy of saddle 1 less that of the surface before the step. It's the path's largest rise from a minimum to a later saddle.", "eV": {"r²SCAN+rVV10": 2.63, "HSE06-D3(BJ)": 2.81, "rev-vdW-DF2": 2.5, "RPBE": 2.56}, "agreement": "The slab's 3 methods with dispersion span 0.31 eV, or 12% of r²SCAN+rVV10's value.", "zero_point_term_to_add_eV": {"r²SCAN+rVV10": -0.18}}, {"quantity": "reverse barrier", "definition": "The energy of saddle 1 less that of intermediate 1. It's the largest such rise on the way back from the path's end.", "eV": {"r²SCAN+rVV10": 1.31, "HSE06-D3(BJ)": 1.4, "rev-vdW-DF2": 1.14, "RPBE": 1.12}, "agreement": "The slab's 3 methods with dispersion span 0.26 eV, or 20% of r²SCAN+rVV10's value.", "zero_point_term_to_add_eV": {"r²SCAN+rVV10": -0.07}}, {"quantity": "reaction energy", "definition": "The energy of the products apart less that of the surface before the step. It's negative where the step releases energy. The surface after was relaxed from this path's end, and may not be in its lowest form.", "eV": {"r²SCAN+rVV10": 2.07, "HSE06-D3(BJ)": 2.17, "rev-vdW-DF2": 1.88, "RPBE": 1.29}, "agreement": "The slab's 3 methods with dispersion agree on the sign, and span 0.29 eV, or 14% of r²SCAN+rVV10's value. RPBE, without dispersion, has the same sign as r²SCAN+rVV10.", "zero_point_term_to_add_eV": {"r²SCAN+rVV10": -0.2}}, {"quantity": "reaction energy to the lowest product found", "definition": "The same equation's energy, to the lowest product of a separate search over sites and conformers, which a learned potential proposed and DFT relaxed. No path to that product was calculated. This case's series take this value. Its route or site, before it relaxed: with the group's As atom bridging two atoms of the surface. In it As6 is bonded to As4, As126 and Ga16; Ga14 is bonded to H138, As31, As27 and As4; As126 is bonded to H140, Ga17 and As6; H138 is bonded to Ga14.", "eV": {"r²SCAN+rVV10": 1.57, "HSE06-D3(BJ)": 1.72, "rev-vdW-DF2": 1.47, "RPBE": 0.75}, "agreement": "The slab's 3 methods with dispersion agree on the sign, and span 0.25 eV, or 16% of r²SCAN+rVV10's value. RPBE, without dispersion, has the same sign as r²SCAN+rVV10."}, {"quantity": "reaction energy before anything leaves", "definition": "The energy of the path's end less that of the surface before the step.", "eV": {"r²SCAN+rVV10": 1.56, "HSE06-D3(BJ)": 1.59, "rev-vdW-DF2": 1.44, "RPBE": 1.44}, "agreement": "The slab's 3 methods with dispersion agree on the sign, and span 0.15 eV, or 10% of r²SCAN+rVV10's value. RPBE, without dispersion, has the same sign as r²SCAN+rVV10.", "zero_point_term_to_add_eV": {"r²SCAN+rVV10": -0.16}}, {"quantity": "desorption energy of what leaves", "definition": "The energy of the products apart less that of the path's end. It includes the surface's relaxation afterwards, and no barrier to it was searched for.", "eV": {"r²SCAN+rVV10": 0.51, "HSE06-D3(BJ)": 0.58, "rev-vdW-DF2": 0.44, "RPBE": -0.14}, "agreement": "The slab's 3 methods with dispersion agree on the sign, and span 0.14 eV, or 27% of r²SCAN+rVV10's value. RPBE, without dispersion, has the opposite sign to r²SCAN+rVV10.", "zero_point_term_to_add_eV": {"r²SCAN+rVV10": -0.04}}], "rate_constants": {"about": "log₁₀ of rates in s⁻¹ over one saddle at one site, by harmonic transition-state theory. Each takes its method's energies, and r²SCAN+rVV10's quantum vibrations of the atoms that the zero-point terms cover, with those under 50 cm⁻¹ raised to that. The spread is that of the methods with dispersion. It isn't the whole error, since tunnelling, other paths, anharmonic motion and the other atoms' entropy are left out. None is given where a barrier is too low for the theory, or from a molecule that the method binds by under 3kT. They haven't been checked against measurements, and aren't rates of growth or etching.", "tables": [{"of": "From the surface before the step over saddle 1.", "rates": [{"celsius": 400, "log10_per_second": {"r²SCAN+rVV10": -5.6, "HSE06-D3(BJ)": -6.9, "rev-vdW-DF2": -4.6, "RPBE": -5.0}, "spread_in_decades": 2.3}, {"celsius": 550, "log10_per_second": {"r²SCAN+rVV10": -2.1, "HSE06-D3(BJ)": -3.2, "rev-vdW-DF2": -1.3, "RPBE": -1.6}, "spread_in_decades": 1.9}, {"celsius": 700, "log10_per_second": {"r²SCAN+rVV10": 0.3, "HSE06-D3(BJ)": -0.6, "rev-vdW-DF2": 0.9, "RPBE": 0.7}, "spread_in_decades": 1.5}]}, {"of": "Backwards from intermediate 1 over saddle 1. The molecule can desorb instead, so this doesn't rank gases by how readily they react.", "rates": [{"celsius": 400, "log10_per_second": {"r²SCAN+rVV10": 3.4, "HSE06-D3(BJ)": 2.7, "rev-vdW-DF2": 4.6, "RPBE": null}, "spread_in_decades": 1.9}, {"celsius": 550, "log10_per_second": {"r²SCAN+rVV10": 5.1, "HSE06-D3(BJ)": 4.5, "rev-vdW-DF2": 6.1, "RPBE": null}, "spread_in_decades": 1.6}, {"celsius": 700, "log10_per_second": {"r²SCAN+rVV10": 6.3, "HSE06-D3(BJ)": 5.8, "rev-vdW-DF2": 7.2, "RPBE": null}, "spread_in_decades": 1.4}]}]}, "states": {"about": "All of these are r²SCAN+rVV10's, unless a key names another method. An atom's number is its place in the cell, and a bonded neighbour is any atom within about 1.3 times the sum of the covalent radii, which at a saddle can be a mere contact. Energies count from the surface before the step, with any arriving gas far away. An imaginary wavenumber is from DFT's curvature along a direction that the optimiser's model gave, so its size is a lower limit. Stiff vibrations are the harmonic ones above 1300 cm⁻¹, of the atoms around the reacting bonds alone. Bader's charges are left out where their basins were doubtful, and on a slab with covalent bonds between like atoms, where their signs can mislead. Löwdin's are on another scale, and are too positive by the electrons that their orbitals miss, as their mean shows. A slab's gap and edges are those of the whole thin slab at its k-points, surface states and underside included, so they aren't the material's own. Those points omit Γ, so they can overstate even the slab's gap, and serve only to compare states. Where a molecule has no bound empty level, its LUMO is a state of its box. The dipole is the whole cell's, and is positive where its positive end is on top.", "in_order": [{"state": "the surface before the step", "is": "a minimum", "energy_eV": 0.0, "lengths_Å": {"H134–Ga11": 3.32, "C132–H134": 1.09, "As126–C127": 2.03, "As126–C132": 2.99}, "bonded_neighbours_Å": {"Ga11": "As2 2.39, As23 2.40, As27 2.44", "As126": "H140 1.53, C127 2.03, Ga14 2.43", "C127": "C132 1.52, C128 1.53, C136 1.53, As126 2.03", "C132": "H133 1.09, H134 1.09, H135 1.10, C127 1.52", "H134": "C132 1.09"}, "loewdin_charges_e": {"Ga11": 0.22, "As126": 0.12, "C127": -0.01, "C132": -0.44, "H134": 0.18, "mean of all atoms": 0.03}, "gap_eV": {"r²SCAN+rVV10": 1.56, "HSE06-D3(BJ)": 2.0}, "band_edges_from_the_vacuum_eV": {"r²SCAN+rVV10": {"highest_filled": -5.11, "lowest_empty": -3.55}, "HSE06-D3(BJ)": {"highest_filled": -5.33, "lowest_empty": -3.33}}, "dipole_e_Å": -0.5}, {"state": "the path's start", "is": "a minimum", "energy_eV": 0.0, "lengths_Å": {"H134–Ga11": 3.32, "C132–H134": 1.09, "As126–C127": 2.03, "As126–C132": 2.99}, "bonded_neighbours_Å": {"Ga11": "As2 2.39, As23 2.40, As27 2.44", "As126": "H140 1.53, C127 2.03, Ga14 2.43", "C127": "C132 1.52, C128 1.53, C136 1.53, As126 2.03", "C132": "H133 1.09, H134 1.09, H135 1.10, C127 1.52", "H134": "C132 1.09"}, "loewdin_charges_e": {"Ga11": 0.22, "As126": 0.12, "C127": -0.01, "C132": -0.44, "H134": 0.18, "mean of all atoms": 0.03}, "gap_eV": {"r²SCAN+rVV10": 1.56, "HSE06-D3(BJ)": 2.0}, "dipole_e_Å": -0.5}, {"state": "saddle 1", "is": "a saddle", "energy_eV": 2.63, "lengths_Å": {"H134–Ga11": 1.64, "C132–H134": 2.02, "As126–C127": 2.11, "As126–C132": 2.89}, "angles_deg": {"C132–H134–Ga11": 140}, "imaginary_wavenumber_per_cm": 561, "bonded_neighbours_Å": {"Ga11": "H134 1.64, As23 2.46, As2 2.46, As27 2.47", "As126": "H140 1.53, C127 2.11, Ga14 2.47", "C127": "C132 1.42, C136 1.52, C128 1.53, As126 2.11", "C132": "H135 1.08, H133 1.08, C127 1.42", "H134": "Ga11 1.64"}, "loewdin_charges_e": {"Ga11": 0.09, "As126": 0.2, "C127": 0.0, "C132": -0.18, "H134": -0.08, "mean of all atoms": 0.03}, "gap_eV": {"r²SCAN+rVV10": 0.56, "HSE06-D3(BJ)": 0.94}, "dipole_e_Å": -0.07}, {"state": "intermediate 1", "is": "a minimum", "energy_eV": 1.33, "lengths_Å": {"H134–Ga11": 1.57, "C132–H134": 3.08, "As126–C127": 2.15, "As126–C132": 2.13}, "bonded_neighbours_Å": {"Ga11": "H134 1.57, As23 2.45, As2 2.46, As27 2.55", "As126": "H140 1.52, C132 2.13, C127 2.15, Ga14 2.57", "C127": "C132 1.42, C136 1.50, C128 1.50, As126 2.15", "C132": "H135 1.08, H133 1.08, C127 1.42, As126 2.13", "H134": "Ga11 1.57"}, "loewdin_charges_e": {"Ga11": 0.08, "As126": 0.28, "C127": 0.12, "C132": -0.3, "H134": -0.11, "mean of all atoms": 0.03}, "gap_eV": {"r²SCAN+rVV10": 1.46, "HSE06-D3(BJ)": 1.91}, "dipole_e_Å": -0.03}, {"state": "saddle 2", "is": "a saddle", "energy_eV": 1.57, "lengths_Å": {"H134–Ga11": 1.56, "C132–H134": 3.26, "As126–C127": 2.71, "As126–C132": 2.69}, "angles_deg": {"C132–H134–Ga11": 111}, "imaginary_wavenumber_per_cm": 37, "bonded_neighbours_Å": {"Ga11": "H134 1.56, As23 2.47, As2 2.47, As27 2.55", "As126": "H140 1.53, Ga14 2.60, As32 2.82", "C127": "C132 1.36, C128 1.50, C136 1.50", "C132": "H135 1.08, H133 1.09, C127 1.36", "H134": "Ga11 1.56"}, "loewdin_charges_e": {"Ga11": 0.09, "As126": 0.12, "C127": 0.15, "C132": -0.3, "H134": -0.1, "mean of all atoms": 0.03}, "gap_eV": {"r²SCAN+rVV10": 1.27, "HSE06-D3(BJ)": 1.72}, "dipole_e_Å": -0.29, "other_bonds_since_the_reactants": "As32–As126 formed"}, {"state": "the path's end", "is": "a minimum", "energy_eV": 1.56, "lengths_Å": {"H134–Ga11": 1.56, "C132–H134": 3.29, "As126–C127": 2.96, "As126–C132": 2.93}, "bonded_neighbours_Å": {"Ga11": "H134 1.56, As2 2.47, As23 2.47, As27 2.55", "As126": "H140 1.53, Ga14 2.61, As32 2.67", "C127": "C132 1.35, C128 1.50, C136 1.50", "C132": "H135 1.08, H133 1.09, C127 1.35", "H134": "Ga11 1.56"}, "loewdin_charges_e": {"Ga11": 0.09, "As126": 0.07, "C127": 0.14, "C132": -0.32, "H134": -0.1, "mean of all atoms": 0.03}, "gap_eV": {"r²SCAN+rVV10": 1.21, "HSE06-D3(BJ)": 1.67}, "dipole_e_Å": -0.45, "other_bonds_since_the_reactants": "As32–As126 formed"}, {"state": "the surface after the step", "is": "a minimum", "lengths_Å": {"H134–Ga11": 1.56}, "stiff_vibrations_per_cm": [1908, 2110], "bonded_neighbours_Å": {"Ga11": "H134 1.56, As2 2.47, As23 2.48, As27 2.56", "As126": "H140 1.53, As32 2.56, Ga14 2.64", "H134": "Ga11 1.56"}, "loewdin_charges_e": {"Ga11": 0.11, "As126": 0.02, "H134": -0.09, "mean of all atoms": 0.03}, "gap_eV": {"r²SCAN+rVV10": 1.06, "HSE06-D3(BJ)": 1.52}, "band_edges_from_the_vacuum_eV": {"r²SCAN+rVV10": {"highest_filled": -5.29, "lowest_empty": -4.23}, "HSE06-D3(BJ)": {"highest_filled": -5.5, "lowest_empty": -3.98}}, "dipole_e_Å": -0.83, "other_bonds_since_the_reactants": "As32–As126 formed"}, {"state": "the leaving gas", "is": "a molecule of C₄H₈", "bonded_neighbours_Å": {"C127": "C132 1.33, C136 1.50, C128 1.50", "C132": "H133 1.08, H135 1.08, C127 1.33"}, "loewdin_charges_e": {"C127": 0.1, "C132": -0.36, "mean of all atoms": 0.04}, "homo_lumo_gap_eV": {"r²SCAN+rVV10": 5.79, "HSE06-D3(BJ)": 6.17}}]}, "structures": {"about": "Positions in Å of the reacting groups and the atoms that hold them, with the vacuum along +z. The slab is periodic in its plane, so two bonded atoms may be printed a cell apart. The minima and saddles are r²SCAN+rVV10's.", "the path's start": "As2 8.06 1.26 15.60; Ga11 9.50 1.86 13.78; Ga14 10.20 6.12 14.11; As23 10.15 -0.01 12.41; As27 10.07 4.00 12.77; As32 14.07 8.73 12.82; As126 12.21 6.47 15.42; C127 12.22 4.94 16.75; C128 11.48 5.45 17.98; H129 11.49 4.69 18.77; H130 11.94 6.36 18.38; H131 10.43 5.67 17.76; C132 11.58 3.66 16.24; H133 10.51 3.80 16.04; H134 12.06 3.32 15.31; H135 11.67 2.87 16.99; C136 13.69 4.69 17.08; H137 13.77 3.94 17.87; H138 14.23 4.31 16.20; H139 14.19 5.60 17.42; H140 13.03 5.74 14.35", "saddle 1": "As2 8.07 1.31 15.59; Ga11 9.88 1.95 14.07; Ga14 10.10 6.01 13.97; As23 10.19 0.09 12.50; As27 9.99 3.96 12.64; As32 14.06 8.69 12.80; As126 12.20 6.00 15.25; C127 12.15 4.79 16.98; C128 11.27 5.60 17.93; H129 11.28 5.14 18.92; H130 11.65 6.62 18.02; H131 10.24 5.65 17.58; C132 11.59 3.53 16.62; H133 10.53 3.35 16.73; H134 11.17 2.51 14.92; H135 12.23 2.66 16.55; C136 13.61 4.72 17.41; H137 13.69 4.17 18.36; H138 14.22 4.21 16.67; H139 14.02 5.72 17.56; H140 12.91 5.00 14.34", "saddle 2": "As2 8.07 1.31 15.61; Ga11 10.02 1.86 14.21; Ga14 10.45 6.26 13.82; As23 10.14 0.12 12.45; As27 10.14 4.00 12.82; As32 13.93 8.62 12.68; As126 12.79 6.98 14.67; C127 13.16 5.35 16.81; C128 12.92 6.27 17.96; H129 13.17 5.74 18.89; H130 13.57 7.14 17.92; H131 11.88 6.60 18.02; C132 12.13 4.80 16.11; H133 11.11 5.00 16.39; H134 11.38 1.84 14.98; H135 12.31 4.05 15.35; C136 14.58 4.92 16.58; H137 14.89 4.29 17.42; H138 14.69 4.35 15.66; H139 15.25 5.78 16.56; H140 13.49 5.88 13.87", "the path's end": "As2 8.08 1.32 15.61; Ga11 10.03 1.87 14.21; Ga14 10.53 6.29 13.81; As23 10.14 0.14 12.45; As27 10.16 4.02 12.83; As32 13.90 8.60 12.62; As126 12.88 7.11 14.60; C127 13.14 5.32 16.94; C128 12.89 6.27 18.06; H129 13.20 5.82 19.01; H130 13.48 7.18 17.94; H131 11.83 6.55 18.14; C132 12.13 4.79 16.22; H133 11.10 5.01 16.46; H134 11.39 1.83 14.98; H135 12.32 4.04 15.45; C136 14.56 4.92 16.72; H137 14.93 4.37 17.59; H138 14.67 4.29 15.84; H139 15.21 5.80 16.62; H140 13.58 5.94 13.90"}, "notes_on_the_results": {"doubts": ["The search met a form of the surface 0.23 eV below the one that it began from, and energies count from the lower. A state that doesn't share that form may be too high by about as much.", "Another proposed path, which might be lower, came to nothing in DFT. It reacted in another way first."]}, "run_times": ["relaxations with the learned potential PET-MAD and D3(BJ) (140 atoms): 67 s on 8 vCPUs (AMD EPYC).", "search for the step's paths with the learned potential PET-MAD and D3(BJ) (140 atoms): 5,372 s on 16 vCPUs (AMD EPYC).", "r²SCAN+rVV10 relaxation in our DFT code, with the learned potential PET-MAD choosing the steps, 4 runs (128 to 140 atoms): 100 to 367 s each on 16 vCPUs (AMD EPYC, Intel Xeon).", "r²SCAN+rVV10 single point in our DFT code, with a search for lower electronic states, 9 runs (128 to 140 atoms): 196 to 852 s each on 16 vCPUs (AMD EPYC, Intel Xeon).", "r²SCAN+rVV10 search for saddles and their ends in our DFT code, with the learned potential PET-MAD choosing the steps (140 atoms): 19,234 s on 16 vCPUs (Intel Xeon).", "search for the lowest product with the learned potential PET-MAD and D3(BJ), 2 runs (140 atoms): 192 to 1,625 s each on 16 vCPUs (Intel Xeon).", "r²SCAN+rVV10 relaxation of a molecule in our DFT code, with the learned potential PET-MAD choosing the steps (12 atoms): 50 s on 8 vCPUs (Intel Xeon).", "r²SCAN+rVV10 single point of a molecule in our DFT code, with a search for lower electronic states (12 atoms): 39 s on 8 vCPUs (AMD EPYC 9755).", "rev-vdW-DF2 single point in our DFT code, with a search for lower electronic states, 3 runs (128 to 140 atoms): 120 to 235 s each on 16 vCPUs (AMD EPYC, Intel Xeon).", "RPBE single point in our DFT code, with a search for lower electronic states, 3 runs (128 to 140 atoms): 100 to 166 s each on 16 vCPUs (AMD EPYC, Intel Xeon).", "HSE06-D3(BJ) single point in our DFT code, with a search for lower electronic states, 3 runs (128 to 140 atoms): 36 to 40 s each on one H100.", "ωB97M-V single point in our DFT code, with a search for lower electronic states, 2 runs (128 to 140 atoms): 109 to 115 s each on one H100.", "rev-vdW-DF2 single point of a molecule in our DFT code, with a search for lower electronic states (12 atoms): 18 s on 8 vCPUs (AMD EPYC 9755).", "RPBE single point of a molecule in our DFT code, with a search for lower electronic states (12 atoms): 9 s on 8 vCPUs (AMD EPYC 9755).", "HSE06-D3(BJ) single point of a molecule in our DFT code, with a search for lower electronic states (12 atoms): 24 s on 8 vCPUs (AMD EPYC).", "rev-vdW-DF2 single points on 5 structures in our DFT code, with a search for lower electronic states (140 atoms): 1,129 s on 16 vCPUs (AMD EPYC).", "RPBE single points on 5 structures in our DFT code, with a search for lower electronic states (140 atoms): 1,793 s on 16 vCPUs (Intel Xeon).", "HSE06-D3(BJ) single points on 5 structures in our DFT code, with a search for lower electronic states (140 atoms): 188 s on one H100.", "r²SCAN+rVV10 force constants by finite differences in our DFT code, 7 runs (128 to 140 atoms): 2,040 to 9,846 s each on 16 vCPUs (AMD EPYC, Intel Xeon).", "r²SCAN+rVV10 force constants by finite differences in our DFT code (12 atoms): 269 s on 8 vCPUs (AMD EPYC 9755).", "a run of our DFT code that needed more memory (140 atoms): 2,152 s on 16 vCPUs (Intel Xeon)."]}